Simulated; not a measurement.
{"series": "Ions by the loss of CO from MMe(CO)2, in the gas", "what_changes": "the central atom, M", "about": "These values are gathered from the members' own records, and the series may have further members that aren't given here. A pair of members is compared in the methods that have both. The methods disagree on it if two put it in opposite orders, each by more than any stated margin, and it's otherwise too close to tell if one is within that margin. Signs are counted likewise. A percentage is null where the mean size is within the margin. Agreement between methods doesn't show that they're right.", "quantities": [{"quantity": "the threshold at 0 K of dissociative ionisation, in eV", "methods_and_checks": ["A threshold is the least energy that an electron has to bring for the parts at rest, with no barrier or resonance calculated, and a negative one means that the step gives out energy. Single points in PySCF, in a triple-zeta basis with diffuse functions (quadruple zeta for CCSD(T)), on ωB97X-D3(BJ) structures, with a shared spin–orbit shift and, unless the value is vertical, zero-point energy. A member may never have been made. Each ion has the lowest form that any start reached. Other isomers weren't searched for, and may lie lower. The check that follows covers only the members that are marked as within it. On 16 measured thresholds of dissociative ionisation (of halomethanes, three hydrides and three carbonyls), ωB97M-V is off by a mean of 0.25 eV (2.1%), which passes the limit of 3% that was set beforehand, as do its trends."], "members": [{"member": "e⁻ + MoMe(CO)2 → MoMe(CO)⁺ + CO + 2 e⁻", "note": "CCSD(T) is unsure, since its triples move it by 0.79 eV for this value.", "ωB97M-V": 8.25, "PBE0-D3(BJ)": 8.76, "r²SCAN-D4": 9.02, "B2GP-PLYP-D3(BJ)": 8.87, "CCSD(T)": 8.57}, {"member": "e⁻ + MnMe(CO)2 → MnMe(CO)⁺ + CO + 2 e⁻", "note": "In the reference determinant of B2GP-PLYP-D3(BJ), MnMe(CO)2 is a mixture of spins (⟨S²⟩ is 6.60, against 6.00 for a pure quintet), which makes B2GP-PLYP-D3(BJ) less sure.", "ωB97M-V": 7.02, "PBE0-D3(BJ)": 7.28, "r²SCAN-D4": 7.64, "B2GP-PLYP-D3(BJ)": 6.77, "CCSD(T)": 6.88}, {"member": "e⁻ + RuMe(CO)2 → RuMe(CO)⁺ + CO + 2 e⁻", "ωB97M-V": 8.94, "PBE0-D3(BJ)": 9.28, "r²SCAN-D4": 9.5, "B2GP-PLYP-D3(BJ)": 9.38, "CCSD(T)": 9.15}, {"member": "e⁻ + CoMe(CO)2 → CoMe(CO)⁺ + CO + 2 e⁻", "note": "ωB97M-V is 0.35 eV from CCSD(T) for this value, so the main value is unsure. CCSD(T) is unsure, since its triples move it by 0.76 eV for this value.", "ωB97M-V": 8.48, "PBE0-D3(BJ)": 8.77, "r²SCAN-D4": 9.33, "B2GP-PLYP-D3(BJ)": 9.11, "CCSD(T)": 8.83}, {"member": "e⁻ + RhMe(CO)2 → RhMe(CO)⁺ + CO + 2 e⁻", "ωB97M-V": 9.05, "PBE0-D3(BJ)": 9.37, "r²SCAN-D4": 9.64, "B2GP-PLYP-D3(BJ)": 9.58, "CCSD(T)": 9.34}, {"member": "e⁻ + IrMe(CO)2 → IrMe(CO)⁺ + CO + 2 e⁻", "ωB97M-V": 9.75, "PBE0-D3(BJ)": 10.12, "r²SCAN-D4": 10.32, "B2GP-PLYP-D3(BJ)": 10.2, "CCSD(T)": 9.98}], "agreement": {"margin": 0.05, "all methods": {"on_each_member's_sign": {"agree": 6, "disagree": 0}, "on_each_pair's_order": {"agree": 14, "disagree": 0, "too_close_to_tell": 1}}, "PBE0-D3(BJ) against ωB97M-V": {"on_each_member's_sign": {"agree": 6, "disagree": 0}, "on_each_pair's_order": {"agree": 14, "disagree": 0, "too_close_to_tell": 1}, "mean_difference": 0.348, "mean_absolute_difference_as_percent_of_the_mean_size": 4.1, "mean_absolute_difference_in_changes_between_members_as_percent_of_their_mean_size": 9.1}, "r²SCAN-D4 against ωB97M-V": {"on_each_member's_sign": {"agree": 6, "disagree": 0}, "on_each_pair's_order": {"agree": 15, "disagree": 0}, "mean_difference": 0.66, "mean_absolute_difference_as_percent_of_the_mean_size": 7.7, "mean_absolute_difference_in_changes_between_members_as_percent_of_their_mean_size": 12.6}, "B2GP-PLYP-D3(BJ) against ωB97M-V": {"on_each_member's_sign": {"agree": 6, "disagree": 0}, "on_each_pair's_order": {"agree": 15, "disagree": 0}, "mean_difference": 0.403, "mean_absolute_difference_as_percent_of_the_mean_size": 5.7, "mean_absolute_difference_in_changes_between_members_as_percent_of_their_mean_size": 30.4}, "CCSD(T) against ωB97M-V": {"on_each_member's_sign": {"agree": 6, "disagree": 0}, "on_each_pair's_order": {"agree": 15, "disagree": 0}, "mean_difference": 0.21, "mean_absolute_difference_as_percent_of_the_mean_size": 3.0, "mean_absolute_difference_in_changes_between_members_as_percent_of_their_mean_size": 17.2}}}, {"quantity": "the threshold at 0 K of dissociative attachment, with the electron on what remains, in eV", "methods_and_checks": ["A threshold is the least energy that an electron has to bring for the parts at rest, with no barrier or resonance calculated, and a negative one means that the step gives out energy. Single points in PySCF, in a triple-zeta basis with diffuse functions (quadruple zeta for CCSD(T)), on ωB97X-D3(BJ) structures, with a shared spin–orbit shift and, unless the value is vertical, zero-point energy. A member may never have been made. Each ion has the lowest form that any start reached. Other isomers weren't searched for, and may lie lower. Thresholds of attachment aren't checked against measurements."], "members": [{"member": "e⁻ + MoMe(CO)2 → MoMe(CO)⁻ + CO", "note": "The methods disagree on the spin of MoMe(CO)⁻: the triplet is lower in r²SCAN-D4 and B2GP-PLYP-D3(BJ), by up to 0.07 eV. The relaxed MoMe(CO)⁻ is taken as the quintet in every method. The methods disagree on the spin of MoMe(CO)⁻: the singlet is lower in B2GP-PLYP-D3(BJ), by up to 0.27 eV. The relaxed MoMe(CO)⁻ is taken as the quintet in every method.", "ωB97M-V": 0.66, "PBE0-D3(BJ)": 0.92, "r²SCAN-D4": 1.09, "B2GP-PLYP-D3(BJ)": 1.27, "CCSD(T)": 0.68}, {"member": "e⁻ + MnMe(CO)2 → MnMe(CO)⁻ + CO", "note": "In the reference determinant of B2GP-PLYP-D3(BJ), MnMe(CO)2 is a mixture of spins (⟨S²⟩ is 6.60, against 6.00 for a pure quintet), which makes B2GP-PLYP-D3(BJ) less sure. In ωB97M-V, MnMe(CO)⁻ is a mixture of spins (⟨S²⟩ is 4.63, against 3.75 for a pure quartet), and no energy is corrected for that.", "ωB97M-V": -0.23, "PBE0-D3(BJ)": 0.09, "r²SCAN-D4": 0.18, "B2GP-PLYP-D3(BJ)": 0.01, "CCSD(T)": -0.17}, {"member": "e⁻ + RuMe(CO)2 → RuMe(CO)⁻ + CO", "note": "The methods disagree on the spin of RuMe(CO)⁻: the singlet is lower in B2GP-PLYP-D3(BJ), by up to 0.23 eV. The relaxed RuMe(CO)⁻ is taken as the triplet in every method.", "ωB97M-V": 0.42, "PBE0-D3(BJ)": 0.65, "r²SCAN-D4": 0.79, "B2GP-PLYP-D3(BJ)": 0.51, "CCSD(T)": 0.35}, {"member": "e⁻ + CoMe(CO)2 → CoMe(CO)⁻ + CO", "note": "In ωB97M-V, CoMe(CO)⁻ is a mixture of spins (⟨S²⟩ is 1.04, against 0.75 for a pure doublet), and no energy is corrected for that.", "ωB97M-V": -0.29, "PBE0-D3(BJ)": -0.12, "r²SCAN-D4": -0.17, "B2GP-PLYP-D3(BJ)": 0.42, "CCSD(T)": -0.5}, {"member": "e⁻ + RhMe(CO)2 → RhMe(CO)⁻ + CO", "ωB97M-V": -0.01, "PBE0-D3(BJ)": 0.29, "r²SCAN-D4": 0.46, "B2GP-PLYP-D3(BJ)": 0.11, "CCSD(T)": -0.01}, {"member": "e⁻ + IrMe(CO)2 → IrMe(CO)⁻ + CO", "ωB97M-V": -0.27, "PBE0-D3(BJ)": 0.1, "r²SCAN-D4": 0.21, "B2GP-PLYP-D3(BJ)": -0.08, "CCSD(T)": -0.28}], "agreement": {"margin": 0.05, "all methods": {"on_each_member's_sign": {"agree": 2, "disagree": 3, "too_close_to_tell": 1}, "on_each_pair's_order": {"agree": 11, "disagree": 3, "too_close_to_tell": 1}}, "PBE0-D3(BJ) against ωB97M-V": {"on_each_member's_sign": {"agree": 3, "disagree": 2, "too_close_to_tell": 1}, "on_each_pair's_order": {"agree": 13, "disagree": 0, "too_close_to_tell": 2}, "mean_difference": 0.275, "mean_absolute_difference_as_percent_of_the_mean_size": 87.8, "mean_absolute_difference_in_changes_between_members_as_percent_of_their_mean_size": 18.6}, "r²SCAN-D4 against ωB97M-V": {"on_each_member's_sign": {"agree": 3, "disagree": 2, "too_close_to_tell": 1}, "on_each_pair's_order": {"agree": 13, "disagree": 0, "too_close_to_tell": 2}, "mean_difference": 0.38, "mean_absolute_difference_as_percent_of_the_mean_size": 121.3, "mean_absolute_difference_in_changes_between_members_as_percent_of_their_mean_size": 30.1}, "B2GP-PLYP-D3(BJ) against ωB97M-V": {"on_each_member's_sign": {"agree": 3, "disagree": 1, "too_close_to_tell": 2}, "on_each_pair's_order": {"agree": 11, "disagree": 2, "too_close_to_tell": 2}, "mean_difference": 0.327, "mean_absolute_difference_as_percent_of_the_mean_size": 104.3, "mean_absolute_difference_in_changes_between_members_as_percent_of_their_mean_size": 65.6}, "CCSD(T) against ωB97M-V": {"on_each_member's_sign": {"agree": 5, "disagree": 0, "too_close_to_tell": 1}, "on_each_pair's_order": {"agree": 13, "disagree": 0, "too_close_to_tell": 2}, "mean_difference": -0.035, "mean_absolute_difference_as_percent_of_the_mean_size": 19.7, "mean_absolute_difference_in_changes_between_members_as_percent_of_their_mean_size": 23.2}}}]}